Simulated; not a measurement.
{"formula": "Ba2InSbSe5", "space_group": "Cmc2_1", "property": "relaxed structure and ground state", "method": {"name": "r²SCAN+D3", "program": "dft", "in_general": "The crystal is relaxed with density functional theory in a plane-wave PAW code, using r²SCAN+D3, with spin. That is r²SCAN, a meta-GGA functional, with the D3(BJ) correction for dispersion forces. DFT starts from a learned potential's guess (PET-MAD or PET-OMat) where that lies near the starting structure, and from the starting structure too where the guess goes far. A few collinear magnetic orders are tried wherever a moment survives, and the relaxation keeps the starting symmetry unless such an order lowers it. All this is at 0 K, for perfectly ordered crystals, without zero-point energy, spin–orbit coupling or a Hubbard U. D3 adds an attraction between pairs of atoms, whose strength goes by their elements and their numbers of neighbours. It is used with Becke–Johnson damping and without its three-body term. D4 has one, but its pair terms differ too, since they depend on charges and have other fitted numbers. In the binding between layers, chains or molecules, that difference outweighed the triples in about half of 38 crystals that we compared. For some elements the pairs' strength can change abruptly with the number of neighbours, which put steps of up to 75 meV per atom in the energies of their measured crystals as we scaled the cells. Such steps turned up with Cr, Mn, Fe, Co, Ni, Ge, Mo, Tc, Ru, Pd, In, Sn, W, Re, Tl and Pb, though seldom with some of them."}, "notes": ["The dispersion term of r²SCAN+D3 can change abruptly with an atom's number of neighbours. As we scaled measured crystals' cells, this put steps of up to 5 meV per atom in the energies of some with In. We didn't check this crystal or its elements' references for such a step. One could make its cell and energy wrong."], "structure": {"cell": {"a": 4.301, "b": 19.036, "c": 13.165}, "sites": [["Ba", "4a", 0, 0.1133, 0], ["Ba", "4a", 0, 0.1297, 0.3788], ["In", "4a", 0, 0.4392, 0.2417], ["Sb", "4a", 0, 0.2179, 0.6655], ["Se", "4a", 0, 0.0439, 0.6306], ["Se", "4a", 0, 0.2834, 0.025], ["Se", "4a", 0, 0.3106, 0.3208], ["Se", "4a", 0, 0.3542, 0.6869], ["Se", "4a", 0, 0.4963, 0.9117]], "relaxed_in": "r²SCAN+D3", "starting_structure": "a measured one from the Crystallography Open Database", "before_relaxation": {"space_group": "Cmc2_1", "cell": {"a": 4.305, "b": 18.968, "c": 13.034}, "sites": [["Ba", "4a", 0, 0.1133, 0], ["Ba", "4a", 0, 0.128, 0.3789], ["In", "4a", 0, 0.4389, 0.238], ["Sb", "4a", 0, 0.2205, 0.6642], ["Se", "4a", 0, 0.0442, 0.6281], ["Se", "4a", 0, 0.2834, 0.0225], ["Se", "4a", 0, 0.3099, 0.3173], ["Se", "4a", 0, 0.3561, 0.6868], ["Se", "4a", 0, 0.4982, 0.9101]]}}, "values": {"volume_Å3_per_atom": 29.94, "density_g_per_cm3": 5.58, "formation_energy_eV_per_atom": -1.41, "band_gap_eV": 1.15, "least_direct_gap_eV": 1.65, "magnetic_order": "none"}, "measured": ["Measured at 153 K: a = 4.305 Å, b = 18.968 Å and c = 13.034 Å (Hao et al., Journal of Solid State Chemistry, 2012; COD 1562734). The relaxed volume is 1.3% larger. In the measured cell, the relaxed fractional coordinates put every atom within 0.05 Å of its measured place."], "notes_on_the_results": {"notes": ["Relaxed Ba₂InSbSe₅: space group Cmc2_1, 18 atoms in the primitive cell, 29.94 Å³ per atom, 5.58 g/cm³", "Neighbours: Ba1 and Ba2 have 8 Se at 3.25 to 3.70 Å. In has 4 Se (1 at 2.55, 2 at 2.62 and 1 at 2.66 Å) [InSe₄ tetrahedron, angles 96 to 115°]. Sb has 6 Se at 2.61 to 3.34 Å. Se1 has 2 In at 2.62 Å (110° apart), 1 Sb at 3.34 Å and 2 Ba at 3.45 and 3.70 Å. Se2 has 2 Sb at 2.84 Å (99° apart) and 3 Ba (1 at 3.25 and 2 at 3.33 Å). Se3 has 1 In at 2.66 Å, 2 Sb at 3.02 Å and 3 Ba (2 at 3.50 and 1 at 3.53 Å). Se4 has 1 Sb at 2.61 Å and 4 Ba at 3.33 Å. Se5 has 1 In at 2.55 Å and 4 Ba (2 at 3.25 and 2 at 3.31 Å). The shortest In–Sb distance is 3.82 Å.", "Formation energy: −1.410 eV per atom, from bcc Ba (space group Im-3m), fcc In (space group Fm-3m, not its usual form), rhombohedral Sb (space group R-3m) and trigonal Se (space group P3_121).", "Magnetism: no moments survive from a start with parallel spins.", "Band gap (r²SCAN+D3): 1.15 eV, indirect, from a point near k = (0.27, 0.95, 0.01) to Γ. The least direct gap is 1.65 eV, at Γ. Here k is in the reciprocal axes of the conventional cell."]}, "run_times": {"this_calculation": ["r²SCAN+D3 single point, 2 runs (18 atoms): 1.8 min (20 k-points, spin-polarised) and 3.2 min (80 k-points) on 4 vCPUs (Intel Xeon).", "r²SCAN+D3 relaxation (18 atoms, 20 k-points, 7 steps): 18 s on 16 vCPUs (AMD EPYC).", "r²SCAN+D3 single point with band energies, 2 runs (18 atoms, 20 k-points): 15 s (bands at 21 k-points) and 30 s (bands at 49 k-points) on 16 vCPUs (AMD EPYC).", "r²SCAN+D3 single point with band energies (18 atoms, 20 k-points, bands at 17 k-points): 2.0 min on 4 vCPUs (Intel Xeon).", "s-dftd3, D3 dispersion energies at several volumes (18 atoms): 1 s on 4 vCPUs (AMD EPYC).", "Together these used 45 vCPU-minutes."]}}